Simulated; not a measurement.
{"formula": "Sr6Bi3Sb", "space_group": "P2_1/c", "property": "spin–orbit splittings at the band edges", "method": {"name": "r²SCAN with spin–orbit coupling", "program": "dft", "known_error": "In our tests on 11 semiconductors with no atom heavier than tellurium, r²SCAN's split-off energies were typically 5% under the measured ones (in Carrier and Wei, arXiv:cond-mat/0403409), while its gaps are usually too narrow, and its spin splittings have had only one test against measurement (Sakano et al., arXiv:1205.3005)."}, "notes": ["The bands, and so the gap, were made self-consistent with spin–orbit coupling, with no atom moved.", "The crystal has an inversion, which with time reversal keeps every level twofold, so no band's spins are split.", "The remaining notes are on the crystal's structure and ground state.", "The ground state's two gaps alone don't show whether spin–orbit coupling has inverted the bands.", "Without spin–orbit coupling, the gap in r²SCAN+rVV10 of a compound of Pb, Bi or Po can be far wider than the real one, as it is in PbTe and Bi₂Te₃.", "With spin–orbit coupling a gap in r²SCAN+rVV10 is usually too narrow, unless the bands are inverted, so it needn't be nearer the real one than the gap without."], "caution": "Some of these results are doubtful; see the notes after them.", "structure": {"cell": {"a": 8.258, "b": 8.828, "c": 14.233, "beta": 124.95}, "sites": [["Sr", "4e", 0.1137, 0.1832, 0.4311], ["Sr", "4e", 0.2405, 0.6902, 0.4227], ["Sr", "4e", 0.4065, 0.0802, 0.2516], ["Bi", "2a", 0, 0, 0], ["Bi", "4e", 0.2207, 0.0798, 0.7468], ["Sb", "2d", 0.5, 0, 0.5]], "relaxed_in": "r²SCAN+rVV10", "starting_structure": "a calculated one from the Alexandria database"}, "values": {"r²SCAN_gap_without_the_coupling_eV": 0.86, "r²SCAN_gap_with_the_coupling_eV": 0.57, "valence_top_at": "Γ", "conduction_bottom_at": "Γ", "valence_spin_splitting_meV": 0, "valence_spin_splitting_coefficient_α_eV_Å": 0, "conduction_spin_splitting_meV": 0, "conduction_spin_splitting_coefficient_α_eV_Å": 0}, "ground_state": {"method": "r²SCAN+rVV10", "program": "dft", "energy_above_hull_meV_per_atom": 89, "magnetic_order": "none"}, "notes_on_the_results": {"notes": ["In so narrow a gap the coupling may have inverted the bands, which this calculation doesn't check.", "Without the coupling, the valence edge at Γ has three levels within 150 meV. With it, the second pair of levels there lies 105 meV lower than the first, and the third 230 meV lower. The closest fit to one threefold level has a split-off energy of 146 meV. That doesn't count as a value, since without the coupling another level lies only 104 meV beyond them, and may be among those pairs.", "Without the coupling, the conduction edge isn't a threefold level that lies clear of the other bands, so it gets no split-off energy."]}, "run_times": {"this_property": ["r²SCAN single point (20 atoms, 12 k-points): 17 s on 4 vCPUs (AMD EPYC).", "r²SCAN single point (20 atoms, 54 k-points): 14 s on 16 vCPUs (AMD EPYC).", "r²SCAN single point with band energies, 2 runs (20 atoms, 36 k-points): 14 s (bands at 5 k-points) and 35 s (bands at 78 k-points) on 16 vCPUs (AMD EPYC).", "r²SCAN+SOC single point with band energies (20 atoms, 24 k-points, with a search for the band edges over many further k-points): 35 s on 16 vCPUs (AMD EPYC).", "Together these used 27 vCPU-minutes."]}}